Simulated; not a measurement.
{"property": "binding of a point defect to a dislocation", "host": "AlP", "host_structure": "zinc-blende", "dislocation": "30° Shockley partial", "burgers_vector": "1/6⟨112⟩, 2.24 Å long", "line": "⟨110⟩", "glide_plane": "{111}", "core": "P core", "form": "glide set, with its core atoms paired along the line", "defect": "Ni in place of Al", "series": ["Substitutes for Al, and its vacancy, at the 30° Shockley partial (P core) in AlP, by defect", "Ni in place of Al at the dislocations of AlP, by dislocation"], "definition": "The defect's energy in the perfect crystal less that at its best place found at the core, each over the same cell without it, so that a positive value means attraction. The defect is defined by the atoms added and removed, and may take any shape. The main value has the Fermi level at the middle of each method's own gap, and on each side the charge that HSE06 makes stable there, among those found. The cores' own bands keep their filling.", "cell": "A periodic cell of 576 atoms, 15.5 Å long along the line, has two straight dislocations of opposite sign, joined by a ribbon of intrinsic stacking fault. Each lies 19 Å from the nearest other, and the cell was strained to cancel its mean stress, except along the line. The two cores are chemically unlike, and can carry opposite charges, which shifts each one's electrostatic potential. One dislocation takes the defect.", "method": "Plane-wave PAW DFT in our DFT code, at 0 K, with no vibrations or spin–orbit coupling. Every run has a cutoff of 330 eV (the middle of its fade, and below the program's default for many elements) and Gaussian smearing of 0.01 eV. r²SCAN relaxed the structures, at its own lattice. The values in HSE06 and a dielectric-dependent r²SCAN hybrid (13.6% exact exchange, which is 1/ε∞ in r²SCAN) are single points on those. Each supercell's energy follows our DFT code's search for lower electronic states, magnetic ones included. The reference is a perfect supercell of 576 atoms with the same length along the line. Forces are under 0.02 eV/Å, at the k-point (¼, ¼, ¼). Charged cells have Kumagai and Oba's correction, with r²SCAN's static permittivity (a mean of 9.5), and the two cells are aligned by the potential at the atoms farthest from the cores. A charge counts only where our own test finds its carriers bound to the defect, and not spread through the cell or along a core. A carrier that only a hybrid's own relaxation would trap is missed.", "search": "At the core the learned potential PET-OMat made 67 relaxations, from unlike sites and from random leaps. At each charge of the main search another learned potential relaxed 47 starts. DFT relaxed 14 structures: the lowest of those and some sites picked for their strain or bonding, and at other charges its own lowest and some with a bond opened. The perfect crystal was searched likewise, with 4 in DFT.", "known_errors": "This kind of calculation missed its small check against measurements. In Si, r²SCAN binds neutral O 44% and neutral B 90% more strongly than measured, and neutral Au 53% more weakly, though measurements average over sites. A weaker check of sites, mostly against images of nitride alloys, passed with 9 of 10: in eight cases in GaN, AlN and diamond (four from one experiment) r²SCAN puts the solute on the observed side of the core, as its size alone would, and in GaN it picks the dislocation that gathers more Al, but not the one that gathers more Mg. Binding energies in other hosts, and the charge levels, are unchecked. In 15 repeats, a cell with 1.8 times the atoms changed r²SCAN's binding by 0.025 eV (3%) on average, and by up to 0.08 eV (20%) for a charged dopant in GaAs. In 5, a longer line changed it by 0.016 eV (1%) on average. In 29 random cases, two searches from different seeds, one twice as wide and neither with exchanges of atoms, gave main values within 0.05 eV in 25. For a vacancy and an interstitial in SiC they differed by 0.6 and 0.7 eV (19 and 66%). In 6 cases the energy at some charge differed by over 0.1 eV, so the other charges and the levels are less sure. On 67 bindings in 14 semiconductors, r²SCAN in VASP differed by 0.024 eV (2%) on average, and at most by 0.18 eV (43%), for Cu in InP. That leaves out five in which VASP ended in another spin state, and those in which it gave no value. In 58 tests of r²SCAN, PBEsol and RPBE on small cells, these settings gave forces within 0.5% of those at 600 eV with the default cores.", "doubts": ["A charged defect's binding here includes the electrostatic potential of a charged line, which depends on the distance to the other core, and in a real crystal on its screening.", "Some of these results are doubtful; see the notes after them."], "charge": {"at_the_core": -1, "in_the_perfect_crystal": -1}, "binding_energy_eV": {"r²SCAN": 0.71, "HSE06": 0.72, "dielectric-dependent r²SCAN hybrid": 0.7}, "agreement": "All find attraction. They span 0.02 eV, or 3% of their mean size.", "by_charge": {"+1": {"r²SCAN at the core": "changes the other dislocation's bonds, probably by passing carriers to it", "r²SCAN in the perfect crystal": "4 P at 2.27–2.28 Å, 2.0 μB"}, "0": {"r²SCAN at the core": "changes the other dislocation's bonds, probably by passing carriers to it", "r²SCAN in the perfect crystal": "4 P at 2.28 Å, 3.0 μB"}, "−1": {"r²SCAN at the core": "4 P at 2.31–2.37 Å, 2.0 μB", "r²SCAN in the perfect crystal": "4 P at 2.30–2.31 Å, 2.0 μB", "binding_eV": {"r²SCAN": 0.71, "HSE06": 0.72}}, "−2": {"r²SCAN at the core": "4 P at 2.26–2.32 Å, 1.0 μB, but not stable while the clean core is neutral, so the core itself may hold these carriers", "r²SCAN in the perfect crystal": "4 P at 2.27–2.29 Å, 1.0 μB"}}, "charge_levels": {"about": "Transitions between the charges that count, in eV above the perfect crystal's valence edge, so with no shallow, hydrogen-like ones. HSE06 has only the charges that r²SCAN makes stable, or nearly so, in or near its gap, at the core or in the crystal. The core's are given only within the window in which the clean core stays neutral, as judged by the clean array's bands and by opening a bond to trap two carriers.", "r²SCAN": {"crystal's_gap": 1.92, "in_the_perfect_crystal": {"0/−1": 0.86}, "window": [1.04, 1.38], "at_the_core": "none found", "binding_eV_with_the_Fermi_level_at_the_window's_ends": [0.71, 0.71]}, "HSE06": {"crystal's_gap": 2.28, "in_the_perfect_crystal": {"0/−1": 0.77, "−1/−2": 2.27}, "window": [1.08, 1.72], "at_the_core": "none found", "binding_eV_with_the_Fermi_level_at_the_window's_ends": [0.72, 0.72]}}, "structures_in_r²SCAN": {"about": "Of the main states. Atoms are given in Å from the guest, with z along the line, and at the core y normal to {111}. The crystal's nearest neighbours are 2.37 Å apart. A Löwdin charge depends on its basis, and suits only a comparison of the two places.", "clean_core": {"period_ang": 7.75, "in_7.75_ang_of_line": {"rings_of_3_4_5_or_7_atoms": {"5": 3}, "atoms_without_their_four_usual_neighbours": {"P bonded to 3 Al and 1 P": 2}}, "shortest_and_longest_bonds_ang": {"Al–P": [2.32, 2.46], "P–P": [2.28, 2.28]}, "least_and_greatest_bond_angle_deg": [90, 125]}, "at_the_core": {"ang_from_the_core's_middle": 1.7, "side": "level with its middle", "clean_site's_Voronoi_volume_percent_over_the_crystal's": 8.7, "clean_site's_neighbours": {"P": 4}, "electron's_potential_energy_at_the_clean_site_over_the_far_atoms'_eV": -0.55, "nearest_atoms": "4 P at 2.31–2.37 Å", "ang_off_its_site": 0.19, "host_atoms_that_moved_over_0.3_bonds": 0, "Lowdin_charge_e": 0.82, "moment_added_to_the_cell_muB": 2.0, "guest's_Hirshfeld_moment_muB": 1.25, "charge_correction_eV": 0.08, "atoms": ["Ni 0.00 0.00 0.00", "P -1.86 -0.77 1.15", "P 1.17 -0.58 -1.91", "P 1.32 -0.66 1.79", "P -0.13 2.31 -0.50", "Al -1.90 -3.06 0.44", "Al -1.29 3.18 1.33", "Al 0.25 0.12 3.71", "Al 1.37 -2.94 -1.83", "Al 2.08 3.23 -0.40", "Al 1.43 -3.01 2.03", "Al 3.50 0.14 1.76", "P -1.88 -0.84 3.42", "Al 3.41 0.15 -2.08", "Al 0.28 0.14 -3.99", "Al -3.97 0.16 0.75", "P -0.85 -3.72 -1.63", "P -0.09 2.46 3.36", "Al -1.25 3.19 -2.47"]}, "in_the_perfect_crystal": {"nearest_atoms": "4 P at 2.30–2.31 Å", "ang_off_its_site": 0.11, "host_atoms_that_moved_over_0.3_bonds": 0, "Lowdin_charge_e": 0.87, "moment_added_to_the_cell_muB": 2.0, "guest's_Hirshfeld_moment_muB": 1.31, "charge_correction_eV": 0.08, "atoms": ["Ni 0.00 0.00 0.00", "P 1.09 -0.78 1.86", "P -0.07 2.30 -0.14", "P -2.19 -0.71 -0.13", "P 1.00 -0.71 -1.95", "Al -0.01 0.00 3.77", "Al 3.29 0.00 1.86", "Al -1.14 3.15 1.79", "Al 1.09 -3.12 1.87", "Al -3.35 0.01 1.79", "Al 2.14 3.14 -0.10", "Al -2.26 -3.07 -0.10", "Al 3.25 0.01 -2.01", "Al 1.07 -3.07 -2.01", "Al -0.04 0.02 -3.93", "Al -1.15 3.17 -2.02", "Al -3.38 0.02 -2.01"]}}, "notes_on_the_results": {"doubts": ["In r²SCAN the clean cell would itself take up charge at that Fermi level, so the neutral line isn't the true reference there."]}, "run_times": ["r²SCAN relaxation of the host alone in the dipole's cell, with a search for lower electronic states, in our DFT code (576 atoms): 26 s on one H100.", "a search of a defect's sites and shapes, with the learned potential PET-OMat, 2 runs (576 atoms): 151 to 214 s each on 16 vCPUs (AMD EPYC 9755).", "r²SCAN relaxation of the defect in the dipole's cell, with a search for lower electronic states, in our DFT code, 14 runs (576 atoms): 59 to 470 s each on one H100.", "relaxations with a learned potential, and not DFT, 8 runs (576 atoms): 5 to 10 s each on one shared H100.", "HSE06 single point of the defect in the dipole's cell, with a search for lower electronic states, in our DFT code, 2 runs (576 atoms): 95 to 154 s each on one H100.", "HSE06 single point of the host alone in the dipole's cell, with a search for lower electronic states, in our DFT code (576 atoms): 45 s on one H100.", "r²SCAN relaxation of carriers that the clean core traps, in the dipole's cell, with a search for lower electronic states, in our DFT code, 2 runs (576 atoms): 28 to 35 s each on one H100.", "HSE06 single point of carriers that the clean core traps, in the dipole's cell, with a search for lower electronic states, in our DFT code (576 atoms): 48 s on one H100.", "dielectric-dependent r²SCAN hybrid single point of the defect in the dipole's cell, with a search for lower electronic states, in our DFT code (576 atoms): 193 s on one H100.", "dielectric-dependent r²SCAN hybrid single point of the host alone in the dipole's cell, with a search for lower electronic states, in our DFT code (576 atoms): 65 s on one H100.", "r²SCAN relaxation of the host alone in the perfect supercell, with a search for lower electronic states, in our DFT code (576 atoms): 24 s on one H100.", "r²SCAN relaxation of the defect in the perfect supercell, with a search for lower electronic states, in our DFT code, 4 runs (576 atoms): 45 to 74 s each on one H100.", "HSE06 single point of the defect in the perfect supercell, with a search for lower electronic states, in our DFT code, 4 runs (576 atoms): 77 to 241 s each on one H100.", "HSE06 single point of the host alone in the perfect supercell, with a search for lower electronic states, in our DFT code (576 atoms): 44 s on one H100.", "dielectric-dependent r²SCAN hybrid single point of the defect in the perfect supercell, with a search for lower electronic states, in our DFT code (576 atoms): 228 s on one H100.", "dielectric-dependent r²SCAN hybrid single point of the host alone in the perfect supercell, with a search for lower electronic states, in our DFT code (576 atoms): 68 s on one H100."]}